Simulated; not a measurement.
{"formula": "Cu2ZnSiTeS3", "space_group": "Cm", "property": "Seebeck coefficient against doping and temperature", "of": {"carriers": "electrons"}, "method": {"name": "Boltzmann equation at a constant relaxation time, on r²SCAN's bands with spin–orbit coupling", "program": "The DFT code and BoltzTraP2 26.3.1", "known_error": "In our only tests with gaps over 1 eV in r²SCAN, on three oxides and TiCoSb, whose gaps reach 2.2 eV, it fell short of all 14 measured coefficients, typically by a third."}, "notes": ["BoltzTraP2 interpolated the bands from 545 k-points that symmetry leaves distinct, and misses further points near the edges by about 1 meV.", "Each mass is that of one parabolic band with as many electrons and the same conductivity or Seebeck coefficient.", "The values without an axis are for grains of all orientations side by side. In so low a symmetry the axes are the conductivity's principal ones, which are found anew at each doping and temperature.", "While one sign of carrier conducts, the coefficient depends on how the relaxation time changes with energy, and not on its length. The second set of values has scattering in proportion to the density of states, which in doped crystals missed measurements by more, nearly always falling short, and sometimes had the wrong sign.", "Doping only moves the Fermi level in the static crystal's bands, which is crude at 10²¹ per cm³. Phonon drag and polarons are left out, and whether the crystal can be so doped or so heated isn't calculated.", "The remaining notes are on the crystal's structure and ground state.", "r²SCAN puts Cu's and Ag's filled d levels too high, so such a compound's gap is typically 0.6 to 1.1 eV too narrow, and can close."], "caution": "Some of these results are doubtful; see the notes after them.", "values": {"net_doping_per_cm3": [1e+18, 1e+19, 1e+20, 1e+21], "seebeck_coefficient_microvolt_per_K": {"300 K": [-324, -156, -71, null], "600 K": [-460, -274, -135, -68], "900 K": [-547, -357, -193, -95]}, "seebeck_coefficient_with_scattering_by_density_of_states_microvolt_per_K": {"300 K": [-254, -81, -23, null], "600 K": [-353, -166, -48, 8], "900 K": [-426, -234, -82, -1]}, "seebeck_coefficient_by_axis_microvolt_per_K": {"best conducting": {"300 K": [-332, -166, -79, null], "600 K": [-477, -291, -148, -75], "900 K": [-566, -377, -210, -103]}, "second": {"300 K": [-321, -152, -65, null], "600 K": [-449, -262, -122, -47], "900 K": [-529, -337, -172, -65]}, "third": {"300 K": [-315, -145, -60, null], "600 K": [-438, -252, -114, -64], "900 K": [-521, -330, -169, -98]}}, "conductivity_over_relaxation_time_1e18_per_ohm_m_s": {"300 K": [0.11, 1.0, 7.9, null], "600 K": [0.091, 0.88, 7.5, 52], "900 K": [0.079, 0.77, 6.9, 49]}, "conductivity_over_relaxation_time_by_axis_1e18_per_ohm_m_s": {"best conducting": {"300 K": [0.14, 1.4, 12, null], "600 K": [0.13, 1.3, 12, 100], "900 K": [0.12, 1.2, 12, 97]}, "second": {"300 K": [0.1, 0.93, 6.6, null], "600 K": [0.08, 0.77, 6.0, 31], "900 K": [0.064, 0.62, 5.3, 28]}, "third": {"300 K": [0.084, 0.76, 4.8, null], "600 K": [0.063, 0.6, 4.3, 22], "900 K": [0.049, 0.47, 3.8, 22]}}, "undoped_seebeck_coefficient_microvolt_per_K": {"600 K": -525, "900 K": -366}, "undoped_seebeck_coefficient_with_scattering_by_density_of_states_microvolt_per_K": {"600 K": -944, "900 K": -625}, "undoped_seebeck_coefficient_by_axis_microvolt_per_K": {"best conducting": {"600 K": -293, "900 K": -238}, "second": {"600 K": -737, "900 K": -506}, "third": {"600 K": -896, "900 K": -602}}, "undoped_conductivity_over_relaxation_time_1e18_per_ohm_m_s": {"600 K": 9.1e-05, "900 K": 0.0075}, "undoped_conductivity_over_relaxation_time_by_axis_1e18_per_ohm_m_s": {"best conducting": {"600 K": 0.00015, "900 K": 0.013}, "second": {"600 K": 7.2e-05, "900 K": 0.0055}, "third": {"600 K": 5.2e-05, "900 K": 0.0039}}, "undoped_carriers_of_each_sign_per_cm3": {"600 K": 770000000000000.0, "900 K": 7.4e+16}, "fermi_level_above_the_conduction_band_bottom_eV": {"300 K": [-0.03, 0.05, 0.2, null], "600 K": [-0.13, 0.0, 0.17, 0.49], "900 K": [-0.27, -0.08, 0.13, 0.46]}, "conductivity_mass_in_electron_masses": {"300 K": [0.26, 0.28, 0.36, null], "600 K": [0.31, 0.32, 0.38, 0.54], "900 K": [0.36, 0.37, 0.41, 0.58]}, "seebeck_mass_in_electron_masses": {"300 K": [0.27, 0.3, 0.53, null], "600 K": [0.38, 0.41, 0.57, 1.2], "900 K": [0.52, 0.53, 0.65, 1.1]}, "highest_power_factor_over_relaxation_time_1e10_W_per_m_K2_s": {"300 K": 6.8, "600 K": 24, "900 K": 44}, "doping_at_that_power_factor_per_cm3": {"300 K": 1e+21, "600 K": 1e+21, "900 K": 1e+21}, "seebeck_coefficient_at_that_power_factor_microvolt_per_K": {"300 K": -36, "600 K": -68, "900 K": -95}, "with_a_coefficient_of_at_least_100_microvolt_per_K": {"highest_power_factor_over_relaxation_time_1e10_W_per_m_K2_s": {"300 K": 3.6, "600 K": 15, "900 K": 43}, "doping_at_that_power_factor_per_cm3": {"300 K": 4e+19, "600 K": 2e+20, "900 K": 8e+20}, "seebeck_coefficient_at_that_power_factor_microvolt_per_K": {"300 K": -101, "600 K": -101, "900 K": -101}}, "gap_of_these_bands_eV": 1.17}, "structure": {"cell": {"a": 7.723, "b": 7.565, "c": 6.612, "beta": 124.77}, "sites": [["Cu", "4b", 0, 0.2187, 0], ["Zn", "2a", 0.4912, 0, 0.46], ["Si", "2a", 0.9632, 0, 0.4617], ["Te", "2a", 0.3554, 0, 0.7403], ["S", "2a", 0.8618, 0, 0.7052], ["S", "4b", 0.3581, 0.2681, 0.2246]], "relaxed_in": "r²SCAN", "starting_structure": "a calculated one from the Open Quantum Materials Database"}, "ground_state": {"method": "r²SCAN", "program": "dft", "energy_above_hull_meV_per_atom": 50, "magnetic_order": "none"}, "notes_on_the_results": {"notes": ["The bands have a gap of 1.17 eV, against a gap of 1.17 eV without spin–orbit coupling.", "Within 0.3 eV of their bottom, the conduction bands have minima at Γ (one valley) and at the zone-boundary point k = (0, 1, 0) (one valley, 0.11 eV higher). Here k is in the reciprocal axes of the conventional cell. Valleys with a barrier of under 15 meV between them count as one.", "The undoped values hang on the gap, and the coefficient above all on the assumption that electrons and holes have the same relaxation time. At 600 and 900 K they hold only for a perfect crystal, since a real one's defects can outnumber so few carriers. At 600 K the coefficient can be tens of μV/K off, since the sums count no state over 18 kT from the Fermi level. At 300 K the gap is too wide for the sums to give them.", "A null Seebeck coefficient at one doping is where the Fermi level would lie over 0.5 eV beyond the gap, which wasn't calculated.", "The highest power factor is sought among the dopings of 10¹⁷ to 10²¹ per cm³ that give the coefficient the carriers' own sign, and leave the Fermi level within 0.5 eV of the gap. At 300, 600 and 900 K it is still rising at one of those limits. At 300, 600 and 900 K its coefficient is under 100 μV/K in size, so the carriers' own conduction of heat would leave a poor thermoelectric."]}, "run_times": {"this_property": ["r²SCAN+SOC single point with band energies, 3 runs (8 atoms, 60 k-points): from 20 s (bands at 72 k-points) to 47 s (bands at 247 k-points) on 16 vCPUs (AMD EPYC), summing to 1.8 min.", "r²SCAN+SOC single point with band energies (8 atoms, 60 k-points, bands at 5 k-points): 21 s on 4 vCPUs (AMD EPYC).", "BoltzTraP2, band interpolation and Boltzmann transport (8 atoms, 12 bands, 545 irreducible k-points): 36 s on 4 vCPUs (AMD EPYC).", "BoltzTraP2, band interpolation and search for valleys (8 atoms, 12 bands, 545 irreducible k-points): 27 s on 4 vCPUs (AMD EPYC).", "Together these used 34 vCPU-minutes."]}}